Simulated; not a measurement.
{"formula": "C16H15NO2S", "space_group": "P-1", "property": "refractive index and optical absorption", "method": {"name": "r²SCAN+rVV10 by independent particles, moved to HSE06's gap, without excitons, local fields, phonons or spin–orbit coupling", "program": "dft", "known_error": "In our tests on three crystals of molecules or rare-gas atoms the refractive index was 6 to 9% too high, partly because their relaxed cells are denser than the measured ones."}, "notes": ["Local fields, which are strong in a molecule or a molecular ion, would lower the index most along its bonds, and can halve the birefringence, though they hardly changed a carbonate's.", "The onsets rest on HSE06's gap, which is too narrow in such crystals, and leave out excitons, which lower a real edge and so take back much of that error, or reverse it. In our two tests, that gap lay 0.3 and 0.4 eV above the measured edge of absorption.", "Coordinates of k are in the reciprocal axes of the conventional cell.", "The remaining notes are on the crystal's structure and ground state.", "In a crystal of molecules, the gap in r²SCAN+rVV10 was typically 35 to 45% narrower than by G₀W₀ in our tests."], "values": {"refractive_index_at_long_wavelengths": 1.83, "electronic_permittivity": 3.35, "refractive_index_at_589_nm": 1.9, "refractive_index_at_589_nm_by_polarisation": {"at 7° from a": 1.59, "at 28° from b": 1.96, "at 42° from c": 2.12}, "birefringence_at_long_wavelengths": 0.424, "birefringence_at_589_nm": 0.523, "abbe_number": 14, "onset_of_direct_absorption_at_1_per_μm_eV": 3.65, "onset_above_band_gap_eV": 0.06, "onset_of_direct_absorption_at_10_per_μm_eV": 3.65, "direct_absorption_at_589_nm_per_μm": 0, "efficiency_of_an_ideal_solar_cell_0.5_μm_thick_by_direct_absorption_percent": 0.7}, "structure": {"cell": {"a": 6.842, "b": 9.229, "c": 10.522, "alpha": 102.41, "beta": 96, "gamma": 91.77}, "sites": [["C", "2i", 0.0053, 0.2683, 0.3485], ["C", "2i", 0.0086, 0.0997, 0.3251], ["C", "2i", 0.1603, 0.6744, 0.5711], ["C", "2i", 0.188, 0.1419, 0.7591], ["C", "2i", 0.1897, 0.977, 0.7369], ["C", "2i", 0.2246, 0.2075, 0.8927], ["C", "2i", 0.2238, 0.3618, 0.9139], ["C", "2i", 0.2509, 0.0875, 0.9629], ["C", "2i", 0.2522, 0.6288, 0.0239], ["C", "2i", 0.2584, 0.4791, 0.0314], ["C", "2i", 0.2891, 0.7411, 0.1356], ["C", "2i", 0.3024, 0.4443, 0.1541], ["C", "2i", 0.3333, 0.7054, 0.2571], ["C", "2i", 0.3399, 0.5572, 0.2656], ["C", "2i", 0.3589, 0.7461, 0.6384], ["C", "2i", 0.3596, 0.915, 0.6623], ["H", "2i", 0.0124, 0.6988, 0.7458], ["H", "2i", 0.0422, 0.0675, 0.419], ["H", "2i", 0.1212, 0.0579, 0.2624], ["H", "2i", 0.1478, 0.3173, 0.3988], ["H", "2i", 0.1319, 0.7008, 0.4746], ["H", "2i", 0.162, 0.5534, 0.5551], ["H", "2i", 0.2194, 0.6593, 0.9301], ["H", "2i", 0.2847, 0.8559, 0.1265], ["H", "2i", 0.3076, 0.3288, 0.1605], ["H", "2i", 0.3419, 0.9503, 0.5688], ["H", "2i", 0.3637, 0.793, 0.3448], ["H", "2i", 0.375, 0.5292, 0.36], ["H", "2i", 0.392, 0.7142, 0.7324], ["H", "2i", 0.4779, 0.7073, 0.5796], ["H", "2i", 0.4981, 0.9661, 0.7169], ["O", "2i", 0.2269, 0.9561, 0.8723], ["O", "2i", 0.2866, 0.0896, 0.0784], ["N", "2i", 0.1584, 0.2273, 0.6748], ["S", "2i", 0.1739, 0.4003, 0.7613]], "relaxed_in": "r²SCAN+rVV10", "starting_structure": "a measured one from the Crystallography Open Database"}, "ground_state": {"method": "r²SCAN+rVV10", "program": "dft", "energy_above_hull_meV_per_atom": 177, "magnetic_order": "none"}, "notes_on_the_results": {"notes": ["Every transition is moved up by 0.66 eV, which makes the least direct gap 3.65 eV, as in HSE06. The band gap in HSE06 is 3.59 eV, and without phonons nothing is absorbed between the two.", "The transition across r²SCAN+rVV10's least direct gap, at the zone-boundary point k = (0, 0.5, 0), is weak: its Kane energy 2|p|²/m is 0.95 eV, as a mean over polarisations. The first transition at that point whose mean Kane energy is 1 eV or more lies 0.32 eV higher. But absorption is strong just above that gap, so the transition across the least direct gap doesn't describe the edge.", "Some polarisation reaches 1 per μm at 3.65 eV, and at 4.01 eV all of them do, a spread of 0.36 eV. The first polarisation lies at 39° from c and the last at 38° from a, 82° apart.", "Up to 11 eV, the mean ε₂, smoothed by 0.1 eV, has 6 peaks, of which the lowest in energy and the most prominent are 4.2 at 4.0 eV, 1.3 at 4.7 eV, 3.1 at 5.9 eV and 2.0 at 6.6 eV.", "The remaining notes are on the crystal's structure and ground state.", "Its volume ends 7% smaller than in the measured structure from which it began. The calculation leaves out thermal and zero-point expansion."]}, "run_times": {"this_property": ["HSE06 single point with band energies (70 atoms, 18 k-points, bands at 7 k-points): 63 s on 32 vCPUs (Intel Xeon).", "r²SCAN+rVV10 single point with independent-particle optics (70 atoms, 36 k-points, 263 bands, k·p interpolation between the k-points): 2.1 min on 16 vCPUs (Intel Xeon).", "r²SCAN+rVV10 single point with independent-particle optics (70 atoms, 36 k-points, 1 k-point for the optics, 96 empty bands): 50 s on 16 vCPUs (Intel Xeon).", "Together these used 81 vCPU-minutes."]}}